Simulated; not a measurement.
{"formula": "HfFeCoIn", "space_group": "F-43m", "property": "lattice thermal conductivity", "of": {"temperature_K": 600}, "method": {"name": "the phonons' Boltzmann equation with three-phonon, four-phonon and isotope scattering but none by electrons or spins, and wave-like tunnelling between branches, on forces from r²SCAN", "program": "The DFT code, phono3py 4.13 and FourPhonon 1.3, with our own scripts for the force constants", "known_error": "Our test against measurement left out runs that failed such a check."}, "notes": ["The crystal is taken as perfectly ordered, and any mixing of its elements on one kind of site, as in a solid solution, would usually lower the conductivity, and greatly if their masses differ widely.", "The supercells' electrons are smeared by 0.2 eV, which weakens any anomaly that comes from the Fermi surface.", "Wavevectors q are in the reciprocal axes of the conventional cell.", "The values leave out spin–orbit coupling.", "The remaining notes are on the crystal's structure and ground state.", "r²SCAN puts the magnetic metals Cr, Fe and Co too low in energy beside many of their compounds, so one that has been made can seem unstable, most of all where that element is among its competing phases.", "r²SCAN can give a metal moments that are too large, or that the real one lacks, and can choose the wrong order."], "caution": "Some of these results are doubtful; see the notes after them.", "structure": {"cell": {"a": 6.292}, "sites": [["Hf", "4a", 0, 0, 0], ["Fe", "4c", 0.25, 0.25, 0.25], ["Co", "4d", 0.75, 0.75, 0.75], ["In", "4b", 0.5, 0.5, 0.5]], "relaxed_in": "r²SCAN", "starting_structure": "a calculated one from the Open Quantum Materials Database"}, "values": {"conductivity_W_per_m_K": null}, "ground_state": {"method": "r²SCAN", "program": "dft", "energy_above_hull_meV_per_atom": 164, "magnetic_order": "antiferromagnetic"}, "notes_on_the_results": {"notes": ["The conductivity isn't settled, since the fitted force constants miss the cubic forces by 33.8%, where the limit is 25%. That is a failure of the fit, which in a magnet or a metal can come of the electrons changing their state as the atoms move.", "The solution itself came to 3.98 W/(m K), as a mean over directions. That and the figures below may be far off, and count as no values. The force constants were fitted to the forces in 62 randomly displaced supercells, without the long-range forces of Born charges, which need a gap.", "The forces are those of the antiferromagnetic state that was calculated, at 0 K. Its spins then have less symmetry than the crystal, so the fit averages the force constants over their domains, and misses the harmonic forces by 6.8%. Heat that the spins carry is left out, and so is their scattering of phonons. That scattering would lower the lattice's part, above all where the spins are disordered. In r²SCAN the crystal has no gap, or one of under 0.1 eV. Heat that electrons carry, which is most of a good metal's, is left out, and so is their scattering of phonons. In our test, InAs, InSb and black phosphorus, whose calculated gaps are under 0.1 eV, came within 13% of their measured conductivities. Cu, TiC and θ-TaN came within 15% of the lattice's part in published calculations that have that scattering, but W was 4 times as high. Al was about 2 to 3.5 times as high as published even without it. TiN, HfN, TaC and NbC, which were checked for their high values, were 4 to 9 times as high as published lattice parts.", "The heat capacity is 2.63 MJ/(m³ K). In displacements as large as classical thermal motion's, the cubic forces are 22% of the harmonic ones. The strongest bonds set that figure, which says little of a loosely held atom. Over all the modes, most of which carry little heat, the phonons' widths are on average 1.6% of their frequencies. Four-phonon collisions make 12% of the scattering of those that carry the heat.", "Half of the heat is carried by phonons below 71 cm⁻¹, and nine tenths below 139, in a spectrum that reaches 227 and whose widest gap runs from 163 to 185. Half is carried by free paths of over 13 nm, in modes that hold 2.5% of the heat capacity. Half is carried by phonons that are faster than 2.4 km/s, and half by those that live longer than 6.6 ps. These medians follow whichever modes still carry the heat, so more scattering can raise them.", "By frequency, 17% of the heat is carried below 40 cm⁻¹, and from there, in steps of 20 cm⁻¹, the shares are 21, 20, 15, 7, 10 and 8%, with 1% above 160. By branch, counted from the lowest at each wavevector, the first 6 carry 25, 26, 27, 7, 9 and 4%, and the other 6 together 1%.", "These are the 8 modes with the largest shares of the heat on this mesh of 3,375 wavevectors, each with its number of equivalent wavevectors, its frequency, speed and lifetime, and their joint share: branch 3 at q = (1/15, 1/15, 1/15), ×8, 29 cm⁻¹, 4.7 km/s, 30 ps, 4.8%; branch 3 at q = (1/5, 1/15, 1/15), ×24, 52 cm⁻¹, 4.3 km/s, 12 ps, 3.4%; branch 2 at q = (1/3, 1/5, 1/15), ×48, 59 cm⁻¹, 2.6 km/s, 11 ps, 2.0%; branch 3 at q = (2/15, 2/15, 0), ×12, 46 cm⁻¹, 4.4 km/s, 11 ps, 1.9%; branch 2 at q = (1/5, 1/15, 1/15), ×24, 33 cm⁻¹, 2.8 km/s, 14 ps, 1.8%; branch 3 at q = (1/5, 1/5, 1/15), ×24, 69 cm⁻¹, 4.0 km/s, 7.5 ps, 1.7%; branch 3 at q = (2/15, 0, 0), ×6, 30 cm⁻¹, 4.2 km/s, 18 ps, 1.7%; branch 3 at q = (4/15, 2/15, 0), ×24, 69 cm⁻¹, 4.0 km/s, 7.3 ps, 1.6%. The modes nearest Γ also stand for the longer waves that the mesh misses, so their shares, and those of the lowest frequencies, depend on the mesh.", "It would be 17% higher without four-phonon scattering, the same with one isotope of each element, and 1% higher by relaxation times. Tunnelling between modes gives 3% of it, or 0.12 W/(m K), which is left out of the shares of the heat above. Our own correction for the longest sound waves, which phono3py's mesh samples poorly, gives 6% of the conductivity. In grains of 100 nm, whose walls scatter every phonon, it is 3.26 W/(m K), or 82% as much. That includes 0.11 W/(m K) of tunnelling, which was calculated again with the walls' scattering added to the modes' widths. Of the heat in those grains, tunnelling aside, half is carried below 76 cm⁻¹ and nine tenths below 141, and the lowest three branches carry 76%.", "By the fitted force constants, the lowest optical mode at Γ is 163 cm⁻¹, with 51% of its kinetic energy on In and 47% on Hf; and the lowest mode of the waves that double the cell, at L, is 102 cm⁻¹, moving the atoms mostly across the wavevector, with 79% of its kinetic energy on Hf and 11% on Co. A mode can be low because its atoms are heavy, so these shares needn't show which atom is held most loosely.", "Its harmonic spectrum, by frozen waves, has a mode of 221i cm⁻¹ at X. Harmonic force constants are symmetric, but those from this crystal's frozen waves depart from that by up to 2 eV/Å², where under 0.01 is usual. So the waves' forces are unsound, perhaps because the electrons didn't keep one state as the atoms moved, and they don't show whether the crystal would distort. The same may have spoilt the numbers here. r²SCAN can invent an imaginary mode in a magnetic metal: in our test it gave a stable ferromagnet (hcp Co) a large one, in two programs. In those waves only one wavevector has an imaginary mode, as in that test, so it may well be invented, and the same error may be in the other modes.", "The remaining notes are on the crystal's structure and ground state.", "In its magnetic order, a distortion strains the crystal by up to 1.8%, which is averaged out in the structure that is given."]}, "run_times": {"this_property": ["Drawing of randomly displaced supercells: 1 s on 4 vCPUs (AMD EPYC).", "r²SCAN single point, 66 runs (spin-polarised): from 77 s (24 atoms, 48 k-points) to 18 min (40 atoms, 48 k-points) on 16 vCPUs, summing to 6.1 h.", "phono3py and FourPhonon, phonon Boltzmann transport with three-phonon scattering and randomly sampled four-phonon processes, after a fit of force constants to given forces (4 atoms, 3,375 three-phonon q-points): 98 s on 16 vCPUs (AMD EPYC).", "Together these used 99 vCPU-hours."]}}